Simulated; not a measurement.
{"formula": "Rb2PtF6", "space_group": "P-3m1", "property": "Raman spectrum", "method": {"name": "harmonic modes at Γ, from force constants, Born charges and Raman tensors by perturbation theory in r²SCAN, with Placzek's formula for a powder's areas at 532 nm and 300 K, off resonance", "program": "The DFT code, with our own scripts for the modes, their symmetries and their areas", "known_error": "In our tests on 40 insulators, half of 110 measured Raman lines were met within 1.4%, and nine in ten within 7%; the line of largest area was the one that is measured strongest in 8 of 10 crystals (whose spectra we took from memory), and no efficiency was set against a measured one."}, "notes": ["Strongest means of largest area. Widths aren't calculated, and a narrow line may stand taller.", "Only a few kinds of bond are examined in naming a mode's motion, so it may also stretch others.", "The values leave out spin–orbit coupling.", "The remaining notes are on the crystal's structure and ground state.", "In our tests on compounds of Rh, Ir, Pd, Pt or Au with oxygen or a halogen, the gap in r²SCAN was typically 30 to 50% narrower than HSE06's, which may itself be too wide.", "With spin–orbit coupling a gap in r²SCAN is usually too narrow, so it needn't be nearer the real one than the gap without."], "structure": {"cell": {"a": 5.95, "c": 4.769}, "sites": [["Rb", "2d", "1/3", "2/3", 0.2891], ["Pt", "1a", 0, 0, 0], ["F", "6i", 0.1589, 0.8411, 0.7785]], "relaxed_in": "r²SCAN", "starting_structure": "a calculated one from the Materials Project"}, "values": {"lines_allowed_by_symmetry": 7, "strongest_line_cm-1": 586, "strongest_line_percent_of_area": 36, "strongest_line_efficiency_1e-9_per_cm_per_sr": 100, "total_efficiency_1e-9_per_cm_per_sr": 290, "lines": [{"frequency_cm-1": 76, "symmetry": "A1g", "area_percent_of_strongest": 6, "kinetic_energy_and_motion": "Rb 100%"}, {"frequency_cm-1": 85, "symmetry": "Eg", "area_percent_of_strongest": 17, "kinetic_energy_and_motion": "Rb 59%, F 41%"}, {"frequency_cm-1": 95, "symmetry": "Eg", "area_percent_of_strongest": 8, "kinetic_energy_and_motion": "F 60%, Rb 40%; turns PtF₆ groups"}, {"frequency_cm-1": 206, "symmetry": "Eg", "area_percent_of_strongest": 63, "kinetic_energy_and_motion": "F 99%; bends PtF₆ groups"}, {"frequency_cm-1": 215, "symmetry": "A1g", "area_percent_of_strongest": 25, "kinetic_energy_and_motion": "F 100%; bends PtF₆ groups"}, {"frequency_cm-1": 564, "symmetry": "Eg", "area_percent_of_strongest": 59, "kinetic_energy_and_motion": "F 100%; stretches Pt–F antisymmetrically"}, {"frequency_cm-1": 586, "symmetry": "A1g", "area_percent_of_strongest": 100, "kinetic_energy_and_motion": "F 100%; stretches Pt–F symmetrically"}], "optical_modes_by_where_symmetry_allows_them": {"Raman": "3A1g + 4Eg", "infrared": "3A2u + 4Eu", "neither Raman nor infrared": "A1u + A2g"}, "mean_electronic_permittivity": 2.37}, "ground_state": {"method": "r²SCAN", "program": "dft", "energy_above_hull_meV_per_atom": 0, "magnetic_order": "none"}, "notes_on_the_results": {"notes": ["In the vibration at 586 cm⁻¹, with the largest move of an atom taken as 0.1 Å, the first-order changes of length include +0.10 Å for Pt–F (1.95 Å long) and −0.10 to 0.00 Å for Rb–F (2.95 to 3.03 Å long, and changing most at 2.95).", "A separate calculation of its harmonic spectrum, by frozen waves, found no imaginary mode at its own wavevectors."]}, "run_times": {"this_property": ["r²SCAN DFPT Γ-point phonons, permittivity and Born charges with their ground state (9 atoms, 80 k-points, further k-points of its own for the field's response): 18 s on 16 vCPUs (Intel Xeon).", "r²SCAN DFPT Raman tensors and χ⁽²⁾ with their ground state (9 atoms, 36 k-points, further k-points of its own for the field's response): 48 s on 16 vCPUs (Intel Xeon).", "Together these used 18 vCPU-minutes."]}}